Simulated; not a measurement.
{"material": "amorphous Ge₄₄Se₅₆", "family": "infrared chalcogenide glasses", "design": {"base": "Ge", "second": "Se", "second_percent": 56, "third": null, "third_percent": 0, "fourth": null, "fourth_percent": 0}, "nominal_atomic_percent": {"Ge": 44.0, "Se": 56.0}, "method": "One cell of this glass, which learned potentials quenched from the melt and DFT then relaxed. One cell's values scatter about the glass's. The melts were cooled under a load, which was chosen to bring six trial glasses near their measured densities. So fast a quench leaves more disorder than a real glass has, and the composition may really crystallise or unmix. VASP then calculated the cells in r²SCAN+rVV10 at one k-point, without spin. A cell counts as relaxed if no force is over 0.15 eV/Å. A learned potential proposes how the ions follow a strain or a field, and directions in which it slides are pinned. That can leave one cell's modulus a fifth too high. The moduli are Voigt's averages, an upper bound. Neighbours are counted within 0.4 Å of the sum of their covalent radii but not across four-membered rings, and their means are over the atoms. The mean bond length averages each kind of bond's median. The formation energy is from the elements' crystals and molecules, whose runs had their own cutoff and k-meshes, with no correction. The electrons' responses are plain r²SCAN's. The spectrum is of independent electrons on a finer mesh, with the empty bands raised by HSE06's shift. Tauc's line is fitted where α is 100,000 to 400,000 per cm. The index is at 1550 nm, from that spectrum alone. The index leaves out the defects' absorption, below the Tauc gap or under 0.25 eV in r²SCAN. A nearly gapless cell's index can be a fifth from the others'.", "check_against_measurements": {"summary": "Against measurements on chalcogenide films and glasses, this method's mean error, and its root-mean-square error in a change, were: density 3% low and 4% (32 cases, and 1 with no value); Young's modulus 14% low and 20% (32 cases); index 7% high and 11% (18 cases); dielectric constant κ 4% high and 24% (8 cases, and 2 with no value); Tauc gap 22% low and 29% (27 cases). Over amorphous materials of all sorts, they were 1% high and 2% for 50 bond lengths, and 1% high and 13% for 53 coordination numbers. Between like materials the Tauc gap did no better than predicting no change. There were too few cases to judge dielectric constant κ. No formation energy or thermal conductivity was compared.", "properties": {"density": {"bar": "met", "least_change_taken_as_resolved": "10%"}, "Young's modulus": {"bar": "missed, with an error in a change of 20%, against a bar of 13% and 44% for predicting no change", "least_change_taken_as_resolved": "22%"}, "refractive index": {"bar": "missed, with an error in a change of 11%, against a bar of 3.5% and 22% for predicting no change", "least_change_taken_as_resolved": "13%"}, "mean bond length": {"bar": "missed, with an error in a change of 2.7% among films, against a bar of 2% and 22% for predicting no change", "least_change_taken_as_resolved": "4%"}, "mean coordination number": {"bar": "missed, with an error in a change of 13% (15% among films), against a bar of 10% and 69% for predicting no change", "least_change_taken_as_resolved": "17%"}}, "failed": {"Tauc gap, between like materials": "an error in a change of 29%, against a bar of 9% and 24% for predicting no change"}}, "atoms_in_the_cell": {"Ge": 44, "Se": 56}, "density_g_per_cm3": 4.629, "youngs_modulus_gpa": 22.891, "mean_coordination": 2.86, "mean_bond_length_angstrom": 2.45, "formation_energy_ev_per_atom": -0.162, "static_dielectric_constant": 14.605, "refractive_index": 3.024, "tauc_gap_ev": 1.147, "bulk_modulus_gpa": 17.342, "shear_modulus_gpa": 8.942, "electronic_dielectric_constant": 8.493, "hse06_gap_between_levels_at_gamma_ev": 1.309, "failures": [], "structure_from_the_learned_potential": {"cubic_cell_side_angstrom": 14.006, "positions_angstrom": {"Ge": [[12.934, 13.893, 10.966], [11.209, 1.287, 4.47], [0.084, 4.802, 2.922], [0.743, 11.746, 13.996], [6.397, 9.08, 12.055], [5.443, 1.972, 11.577], [8.0, 7.677, 0.79], [9.507, 13.897, 10.277], [8.805, 2.368, 5.031], [6.404, 3.175, 2.266], [0.783, 9.843, 9.571], [3.993, 5.457, 3.754], [8.36, 13.908, 1.835], [10.634, 11.692, 3.001], [5.32, 3.945, 8.559], [7.278, 1.07, 7.922], [5.945, 0.243, 9.83], [11.42, 9.546, 1.421], [11.974, 1.874, 12.198], [6.246, 7.438, 7.306], [3.682, 9.641, 13.859], [6.268, 9.399, 8.843], [6.27, 0.177, 0.436], [0.191, 13.159, 3.842], [1.905, 3.832, 11.451], [11.247, 6.012, 2.566], [0.491, 6.09, 9.187], [6.465, 9.567, 2.087], [12.043, 4.433, 5.727], [13.519, 8.078, 0.742], [7.891, 6.555, 10.01], [2.598, 6.25, 0.197], [2.364, 0.604, 10.37], [13.043, 2.996, 8.9], [4.745, 12.749, 12.872], [12.128, 7.008, 9.418], [13.53, 8.85, 6.277], [3.003, 2.884, 1.427], [2.691, 11.736, 4.871], [4.634, 1.926, 5.293], [5.306, 10.406, 5.831], [10.598, 6.641, 13.045], [11.322, 10.296, 8.683], [11.891, 1.11, 2.005]], "Se": [[6.079, 8.296, 5.098], [0.907, 12.659, 11.434], [3.081, 10.32, 6.712], [6.533, 6.931, 12.951], [10.658, 13.267, 0.96], [8.194, 9.136, 10.286], [6.76, 11.283, 7.495], [4.604, 9.497, 10.558], [1.001, 4.029, 8.083], [0.933, 10.936, 3.435], [13.162, 0.629, 8.677], [4.247, 8.581, 1.944], [1.286, 7.887, 7.854], [11.415, 7.961, 7.323], [9.815, 8.855, 13.413], [4.434, 5.951, 7.64], [1.17, 6.993, 2.23], [9.46, 0.068, 7.926], [5.97, 3.994, 4.666], [13.609, 6.042, 5.099], [8.398, 6.609, 7.557], [10.238, 5.894, 10.739], [12.498, 9.077, 10.623], [2.219, 3.628, 3.763], [12.001, 13.01, 4.863], [1.294, 4.136, 13.92], [5.188, 1.005, 2.442], [11.14, 12.339, 11.049], [7.51, 12.862, 11.04], [11.159, 4.11, 7.934], [6.758, 10.673, 13.785], [13.121, 3.719, 11.183], [3.496, 1.071, 12.647], [0.22, 0.509, 1.908], [11.802, 2.836, 0.378], [3.987, 2.222, 7.769], [13.176, 2.382, 5.267], [3.169, 12.021, 0.689], [1.781, 13.85, 5.449], [9.301, 5.479, 0.738], [8.366, 12.412, 3.659], [4.905, 11.826, 3.982], [4.942, 4.203, 10.938], [7.033, 2.187, 13.318], [1.858, 6.302, 11.062], [8.803, 2.181, 2.521], [1.095, 9.315, 13.311], [4.527, 4.962, 1.288], [4.016, 12.96, 9.51], [9.879, 2.091, 11.12], [6.719, 0.516, 5.715], [12.891, 6.297, 13.203], [10.412, 8.226, 3.176], [13.548, 11.078, 7.759], [7.624, 3.425, 8.222], [10.053, 4.843, 4.495]]}}, "structure_relaxed_by_dft": {"cubic_cell_side_angstrom": 13.981, "positions_angstrom": {"Ge": [[12.842, 13.835, 11.005], [11.166, 1.066, 4.545], [13.954, 4.745, 2.869], [0.574, 11.835, 13.972], [6.359, 9.114, 12.136], [5.363, 1.992, 11.497], [7.786, 7.669, 0.993], [9.472, 13.775, 10.379], [8.795, 2.25, 5.053], [6.4, 3.193, 2.247], [1.108, 9.703, 9.321], [3.913, 5.449, 3.816], [8.397, 13.76, 1.639], [11.16, 11.825, 2.45], [5.367, 3.962, 8.498], [7.286, 1.028, 7.937], [5.898, 0.218, 9.8], [11.19, 9.406, 1.49], [11.943, 1.86, 12.247], [6.496, 7.402, 7.362], [3.422, 9.593, 13.882], [6.399, 9.367, 8.909], [6.17, 0.173, 0.417], [0.23, 13.116, 4.005], [1.852, 3.985, 11.25], [11.189, 6.121, 2.785], [0.231, 6.194, 9.008], [6.213, 9.597, 2.215], [11.95, 4.371, 5.74], [13.272, 8.045, 0.759], [7.61, 6.493, 10.271], [2.614, 6.432, 0.206], [2.291, 0.562, 10.222], [13.004, 2.988, 8.902], [4.623, 12.703, 12.837], [11.773, 7.052, 9.256], [13.826, 8.873, 5.999], [3.009, 2.961, 1.273], [2.904, 11.74, 4.811], [4.706, 1.898, 5.261], [5.575, 10.363, 5.811], [10.262, 6.462, 13.19], [11.723, 10.362, 8.325], [11.806, 1.076, 2.002]], "Se": [[6.48, 8.267, 5.128], [0.861, 12.621, 11.424], [3.322, 10.266, 6.608], [6.382, 6.952, 13.055], [10.618, 13.457, 0.495], [8.23, 9.088, 10.491], [6.967, 11.24, 7.542], [4.635, 9.517, 10.554], [0.973, 4.016, 8.086], [1.098, 10.957, 3.433], [13.028, 0.613, 8.723], [3.956, 8.691, 2.102], [1.44, 7.752, 7.629], [11.634, 8.142, 6.981], [9.64, 8.777, 13.547], [4.582, 5.986, 7.552], [0.978, 7.04, 2.21], [9.441, 0.01, 8.018], [5.977, 4.013, 4.657], [13.469, 6.019, 5.008], [8.601, 6.584, 7.87], [9.609, 5.385, 11.232], [12.776, 9.158, 10.321], [2.143, 3.611, 3.637], [12.16, 12.917, 5.207], [1.387, 4.296, 13.776], [5.149, 1.009, 2.434], [11.122, 12.199, 11.037], [7.418, 12.816, 11.094], [11.109, 4.088, 7.948], [6.586, 10.711, 13.905], [13.012, 3.724, 11.172], [3.376, 1.079, 12.481], [0.167, 0.446, 2.025], [12.064, 2.887, 0.43], [4.022, 2.238, 7.712], [13.084, 2.354, 5.234], [3.017, 12.084, 0.682], [2.021, 13.859, 5.394], [9.111, 5.509, 1.119], [8.784, 12.005, 3.2], [5.165, 11.848, 3.968], [4.919, 4.24, 10.866], [6.879, 2.235, 13.295], [1.62, 6.418, 10.963], [8.764, 2.042, 2.54], [0.859, 9.351, 13.343], [4.492, 5.124, 1.338], [3.981, 12.92, 9.36], [9.779, 1.967, 11.281], [6.837, 0.452, 5.685], [12.62, 6.359, 13.148], [10.344, 8.347, 3.425], [0.045, 11.094, 7.471], [7.67, 3.389, 8.232], [9.954, 4.82, 4.553]]}}, "run_times": ["melt and quench on a learned NEP in LAMMPS, and an anneal on PET-MAD-S 1.6, 6 runs (100 atoms): 723 to 1,231 s each on 4 vCPUs (AMD EPYC, Intel Xeon).", "r²SCAN+rVV10 relaxation in VASP, 6 runs (100 atoms): 414 to 1,139 s each on 16 vCPUs (AMD EPYC, Intel Xeon).", "r²SCAN response to a field in VASP, 4 runs (100 atoms): 1,394 to 2,604 s each on 16 vCPUs (AMD EPYC, Intel Xeon).", "r²SCAN+rVV10 force constants in VASP, 4 runs (100 atoms): 352 to 466 s each on 16 vCPUs (Intel Xeon).", "r²SCAN+rVV10 elastic constants in VASP, 6 runs (100 atoms): 584 to 890 s each on 16 vCPUs (AMD EPYC, Intel Xeon).", "HSE06 levels in VASP, 4 runs (100 atoms): 144 to 190 s each on 16 vCPUs (AMD EPYC, Intel Xeon).", "r²SCAN optical spectrum in VASP, 4 runs (100 atoms): 378 to 600 s each on 16 vCPUs (AMD EPYC, Intel Xeon)."]}